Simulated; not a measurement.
{"material": "amorphous Si₃₆La₁₄Te₅₀ oxide", "nominal_atomic_percent": {"La": 4.78, "O": 65.87, "Si": 12.29, "Te": 17.06}, "how_its_cells_were_made": "The learned potential PET-MAD-S 1.6 cooled 6 melts of about 99 atoms (starting temperature 3400 to 4100 K) at 74 to 89 K/ps, with its pressure corrected to DFT's, to 45% of their starting temperature, and then to 300 K in a few ps. VASP, in r²SCAN+rVV10 without spin, then relaxed each glass's atoms and volume at 0 K. Springs kept the hot anions from pairing. So fast a quench leaves more disorder than a real glass has, and the composition may really crystallise or unmix.", "cell": "Number 1 of 6. One cell's values scatter about the glass's.", "atoms_in_the_cell": {"La": 4, "O": 64, "Si": 12, "Te": 17}, "structure": {"method": "A learned potential's quench, last relaxed in r²SCAN+rVV10 by our DFT code.", "cubic_cell_side_angstrom": 11.313, "positions_angstrom": {"La": [[9.29, 4.96, 10.63], [0.58, 4.67, 2.05], [10.52, 2.49, 7.19], [2.18, 10.08, 1.04]], "O": [[6.24, 2.53, 4.4], [0.0, 3.66, 11.2], [3.19, 1.98, 9.27], [8.68, 5.26, 4.5], [9.37, 4.87, 1.85], [9.43, 10.01, 9.73], [4.97, 6.05, 9.35], [5.63, 5.6, 4.12], [10.59, 9.32, 4.22], [7.07, 8.42, 10.2], [3.65, 3.45, 3.8], [10.43, 9.27, 6.91], [8.77, 10.87, 5.26], [0.69, 6.59, 8.46], [10.56, 0.64, 3.13], [4.45, 11.13, 8.52], [0.72, 8.53, 10.66], [1.52, 8.02, 4.62], [3.39, 8.77, 2.96], [2.14, 0.58, 7.33], [7.02, 10.6, 8.75], [4.39, 1.84, 6.81], [7.02, 5.62, 0.23], [8.65, 10.83, 1.64], [9.55, 7.37, 9.99], [2.03, 9.2, 6.84], [7.23, 4.67, 8.86], [0.57, 8.28, 2.15], [4.12, 7.91, 5.52], [5.34, 8.74, 8.09], [1.17, 2.46, 2.24], [6.54, 9.39, 2.02], [3.23, 2.89, 0.41], [6.19, 6.58, 6.99], [8.22, 3.14, 6.6], [2.94, 8.07, 9.31], [2.83, 7.63, 0.75], [1.96, 11.25, 3.11], [11.12, 10.37, 0.97], [6.51, 0.79, 2.36], [2.88, 6.03, 3.02], [0.05, 11.31, 5.97], [7.74, 8.49, 4.79], [10.6, 6.01, 6.23], [10.77, 6.66, 3.71], [6.59, 2.05, 8.54], [3.62, 0.25, 0.03], [5.46, 3.34, 10.44], [4.29, 5.25, 0.47], [0.86, 4.1, 7.21], [7.7, 7.0, 2.65], [10.61, 1.72, 9.41], [5.48, 3.19, 1.78], [1.3, 1.25, 11.01], [6.59, 11.04, 11.25], [10.15, 1.45, 0.65], [8.11, 2.94, 10.52], [10.0, 4.71, 8.37], [11.11, 4.16, 4.26], [5.87, 10.57, 4.79], [11.15, 6.38, 0.46], [8.99, 0.63, 7.69], [5.87, 3.96, 6.61], [5.1, 7.1, 2.0]], "Si": [[3.57, 1.07, 7.98], [7.03, 10.86, 1.48], [2.89, 1.58, 10.81], [4.65, 3.67, 0.46], [10.32, 5.46, 4.74], [11.29, 5.38, 7.61], [10.12, 0.16, 1.61], [6.83, 3.24, 9.63], [0.19, 8.1, 3.72], [10.19, 10.15, 5.56], [11.2, 2.08, 10.89], [3.49, 7.32, 2.18]], "Te": [[1.76, 6.9, 10.11], [7.78, 5.07, 2.79], [10.57, 8.19, 0.59], [0.84, 10.39, 7.59], [5.48, 9.99, 9.75], [2.98, 9.23, 4.96], [4.5, 7.08, 7.77], [6.29, 8.09, 3.42], [0.94, 1.38, 3.69], [8.53, 0.49, 9.46], [7.18, 9.94, 5.9], [7.46, 5.02, 6.98], [8.48, 8.52, 8.97], [5.09, 1.86, 3.12], [6.39, 2.07, 6.53], [5.52, 6.65, 11.15], [3.91, 5.13, 4.56]]}}, "density": {"method": "The volume that VASP's r²SCAN+rVV10 gave after the learned potential's quench.", "known_error": "It was 4% from the measured density (root mean square) in 45 oxide glasses and dense films.", "g_per_cm3": 4.69}, "thermal_conductivity": {"method": "Calculated by the harmonic theory of Allen and Feldman, in r²SCAN+rVV10 without spin, by our plane-wave PAW DFT code. That relaxed the cell's atoms again at its volume, to 0.003 eV/Å, and found its force constants by perturbation theory, at 500 eV and Γ. They were interpolated to 4×4×4 wavevectors, with the long-ranged forces of the Born charges. A mode's diffusivity sums its couplings to the others by the heat flux, and we gave that sum's delta function a Gaussian's standard deviation of 1.1 meV, which is four spacings of the lower half of the modes. The modes have Bose–Einstein statistics, and the structure is frozen at every temperature. Anharmonicity, the long free paths of sound waves, any electrons' heat and a film's interfaces are left out.", "known_error": "It usually reads low, and it failed its check on films. For about 55 bulk oxide glasses at room temperature, it gave a median 0.8 of the measured value, and 0.65 to 1.1 for eight in ten. About a quarter of those were measured as diffusivities, which we multiplied by our own heat capacities. For 19 oxide and nitride films the median was 0.8 too, but that range was 0.5 to 1.6, and it predicted the changes between one laboratory's films no better than assuming none. In–Zn and In–Ga–Zn oxides read 0.45 to 0.75, and no oxide of Hf or Zr could be checked. Other temperatures are nearly unchecked, and the cold values can be much lower still, as Si₃N₄'s was at 100 K.", "cautions": ["Some of these results are doubtful; see the notes after them."], "at_300_k_w_per_m_k": 0.546, "along_x_y_and_z_at_300_k_w_per_m_k": [0.544, 0.55, 0.545], "by_temperature_w_per_m_k": {"100 K": 0.316, "150 K": 0.41, "200 K": 0.472, "250 K": 0.515, "300 K": 0.546, "400 K": 0.587, "500 K": 0.611, "600 K": 0.627}, "notes_on_the_results": {"cautions": ["In this cell, some interpolated modes away from Γ are imaginary, and are left out."]}}, "dielectric_response": {"method": "Perturbation theory in r²SCAN+rVV10 by our DFT code, on a shifted 2×2×2 mesh, with the ions' part from the harmonic modes at Γ. One soft mode can dominate that part in a cell.", "known_error": "These weren't themselves checked against measurements. In 356 oxide cells both constants were a median 2% above those of a method in VASP, whose static constant erred by about 25% against measured oxides. That one was 1.6 to 1.8 times too high for five of nine films with much La or Zr, and only 0.4 to 0.6 of the four highest measured constants, those of Nb₂O₅, SrTa₂O₆, LaLuO₃ and a bismuth borate.", "electronic_dielectric_constant": 3.66, "static_dielectric_constant": 14.1, "mean_born_charges_e": {"La": 4.22, "O": -2.02, "Si": 3.54, "Te": 4.11}}, "run_times": ["r²SCAN+rVV10 relaxation, perturbation theory with a field and Allen–Feldman sums in our DFT code (97 atoms): 744 s on 16 vCPUs (AMD EPYC)."]}